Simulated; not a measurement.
{"formula": "C20H18F8I2N4O2", "space_group": "P-1", "property": "electric field gradients and quadrupole couplings", "method": {"name": "r²SCAN+rVV10", "program": "dft", "known_error": "In our tests on 74 crystals, 83 quadrupole couplings of various elements lay typically 10% from the measured ones, and within 25% four times in five, though small ones can be far off."}, "notes": ["The gradients are for atoms at rest. Vzz is the tensor's principal value of largest size. A coupling is the size of eQVzz/h, for the isotope's tabulated quadrupole moment Q (Stone, IAEA, INDC(NDS)-0833, 2021). A site's number counts its element's sites in the structure's order.", "Spin–orbit coupling is left out, which can move the gradients at and beside I. In our tests it moved some heavy elements' by next to nothing, and Bi's in Bi₂Se₃ by over half.", "Our tests had no ²H, and no ¹⁴N in a molecule. Where water or a CH₃, NH₃ or NH₄ group turns, a measured coupling is an average, and can be far smaller.", "The remaining notes are on the crystal's structure and ground state.", "In a crystal of molecules, the gap in r²SCAN+rVV10 was typically 35 to 45% narrower than by G₀W₀ in our tests."], "caution": "Some of these results are doubtful; see the notes after them.", "structure": {"cell": {"a": 4.893, "b": 10.611, "c": 11.957, "alpha": 69.65, "beta": 90.09, "gamma": 88.23}, "sites": [["C", "2i", 0.0224, 0.4613, 0.3469], ["C", "2i", 0.0265, 0.5615, 0.5195], ["C", "2i", 0.2217, 0, 0.8123], ["C", "2i", 0.276, 0.1755, 0.9031], ["C", "2i", 0.3672, 0.1087, 0.8179], ["C", "2i", 0.3588, 0.9092, 0.342], ["C", "2i", 0.4055, 0.3192, 0.0148], ["C", "2i", 0.4188, 0.8454, 0.2611], ["C", "2i", 0.4602, 0.5453, 0.035], ["C", "2i", 0.4867, 0.983, 0.6597], ["H", "2i", 0.0559, 0.9613, 0.8736], ["H", "2i", 0.1835, 0.3322, 0.0148], ["H", "2i", 0.1957, 0.8761, 0.4056], ["H", "2i", 0.2372, 0.5609, 0.0325], ["H", "2i", 0.3034, 0.7602, 0.2604], ["H", "2i", 0.331, 0.7788, 0.0729], ["H", "2i", 0.4806, 0.5031, 0.8712], ["H", "2i", 0.4711, 0.0713, 0.4007], ["H", "2i", 0.4721, 0.267, 0.1074], ["O", "2i", 0.0322, 0.1746, 0.9314], ["N", "2i", 0.2811, 0.9382, 0.7352], ["N", "2i", 0.4686, 0.2364, 0.9433], ["I", "2i", 0.0753, 0.7181, 0.6947], ["F", "2i", 0.1396, 0.3348, 0.5458], ["F", "2i", 0.1384, 0.4341, 0.7205], ["F", "2i", 0.2842, 0.4944, 0.3206], ["F", "2i", 0.2884, 0.596, 0.4951]], "relaxed_in": "r²SCAN+rVV10", "starting_structure": "a measured one from the Crystallography Open Database"}, "values": {"sites": {"C1": {"Vzz_1e21_V_per_m2": 3.29, "asymmetry": 0.93}, "C2": {"Vzz_1e21_V_per_m2": -3.87, "asymmetry": 0.92}, "C3": {"Vzz_1e21_V_per_m2": 3.41, "asymmetry": 0.68}, "C4": {"Vzz_1e21_V_per_m2": 3.19, "asymmetry": 0.31}, "C5": {"Vzz_1e21_V_per_m2": 2.4, "asymmetry": 0.42}, "C6": {"Vzz_1e21_V_per_m2": 2.95, "asymmetry": 0.06}, "C7": {"Vzz_1e21_V_per_m2": 3.04, "asymmetry": 0.29}, "C8": {"Vzz_1e21_V_per_m2": 3.89, "asymmetry": 0.06}, "C9": {"Vzz_1e21_V_per_m2": -0.66, "asymmetry": 0.56}, "C10": {"Vzz_1e21_V_per_m2": 3.09, "asymmetry": 0.64}, "H1": {"Vzz_1e21_V_per_m2": 2.72, "asymmetry": 0.07, "isotope": "2H", "quadrupole_coupling_size_MHz": 0.188, "highest_NQR_line_MHz": 0.144}, "H2": {"Vzz_1e21_V_per_m2": 2.72, "asymmetry": 0.05, "isotope": "2H", "quadrupole_coupling_size_MHz": 0.188, "highest_NQR_line_MHz": 0.143}, "H3": {"Vzz_1e21_V_per_m2": 2.87, "asymmetry": 0.06, "isotope": "2H", "quadrupole_coupling_size_MHz": 0.198, "highest_NQR_line_MHz": 0.152}, "H4": {"Vzz_1e21_V_per_m2": 2.71, "asymmetry": 0.03, "isotope": "2H", "quadrupole_coupling_size_MHz": 0.188, "highest_NQR_line_MHz": 0.142}, "H5": {"Vzz_1e21_V_per_m2": 2.84, "asymmetry": 0.06, "isotope": "2H", "quadrupole_coupling_size_MHz": 0.197, "highest_NQR_line_MHz": 0.15}, "H6": {"Vzz_1e21_V_per_m2": 3.1, "asymmetry": 0.2, "isotope": "2H", "quadrupole_coupling_size_MHz": 0.214, "highest_NQR_line_MHz": 0.171}, "H7": {"Vzz_1e21_V_per_m2": 2.72, "asymmetry": 0.02, "isotope": "2H", "quadrupole_coupling_size_MHz": 0.188, "highest_NQR_line_MHz": 0.142}, "H8": {"Vzz_1e21_V_per_m2": 2.79, "asymmetry": 0.07, "isotope": "2H", "quadrupole_coupling_size_MHz": 0.193, "highest_NQR_line_MHz": 0.148}, "H9": {"Vzz_1e21_V_per_m2": 2.66, "asymmetry": 0.06, "isotope": "2H", "quadrupole_coupling_size_MHz": 0.184, "highest_NQR_line_MHz": 0.14}, "O": {"Vzz_1e21_V_per_m2": -14.3, "asymmetry": 0.45, "isotope": "17O", "quadrupole_coupling_size_MHz": 8.88, "highest_NQR_line_MHz": 2.57}, "N1": {"Vzz_1e21_V_per_m2": -8.23, "asymmetry": 0.28, "isotope": "14N", "quadrupole_coupling_size_MHz": 4.07, "highest_NQR_line_MHz": 3.33}, "N2": {"Vzz_1e21_V_per_m2": -6.84, "asymmetry": 0.36, "isotope": "14N", "quadrupole_coupling_size_MHz": 3.38, "highest_NQR_line_MHz": 2.84}, "I": {"Vzz_1e21_V_per_m2": 126, "asymmetry": 0.03, "Vzz_axis": "towards a neighbouring C", "isotope": "127I", "quadrupole_coupling_size_MHz": 2103, "highest_NQR_line_MHz": 631}, "F1": {"Vzz_1e21_V_per_m2": 28.2, "asymmetry": 0.09}, "F2": {"Vzz_1e21_V_per_m2": 27.9, "asymmetry": 0.04}, "F3": {"Vzz_1e21_V_per_m2": 27.9, "asymmetry": 0.06}, "F4": {"Vzz_1e21_V_per_m2": 28.2, "asymmetry": 0.09}}}, "ground_state": {"method": "r²SCAN+rVV10", "program": "dft", "energy_above_hull_meV_per_atom": 309, "magnetic_order": "none"}, "notes_on_the_results": {"notes": ["By Löwdin's projections, I's p orbital along the axis of Vzz holds 1.02 electrons, and the two across it 1.94 each on average. These counts move charge from anions to cations, so they compare only between sites with like neighbours, and to about 0.03 electron. In our tests such counts followed large changes of a gradient, but not always those of about 10%.", "Where the asymmetry is near 1, Vzz's sign and axis say little."]}, "run_times": {"this_property": ["r²SCAN+rVV10 single point with electric field gradients (54 atoms, 72 k-points): 33 s on 16 vCPUs (Intel Xeon).", "r²SCAN+rVV10 single point (54 atoms, 72 k-points): 27 s on 16 vCPUs (AMD EPYC).", "Together these used 16 vCPU-minutes."]}}